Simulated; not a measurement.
{"formula": "CaPtGa2", "space_group": "Cmcm", "property": "surface energy and work function", "of": {"face": "(0 0 1)", "termination": "Ga, with CaPt at 1.36 Å beneath it as cut"}, "method": {"name": "r²SCAN on a slab", "program": "dft", "known_error": "In our r²SCAN tests, work functions were 0.2 eV too low on average and up to 0.7 (37 faces of 16 crystals), and five elements' mean surface energies within 21% of measurement; compounds' are untested."}, "notes": ["The surface stress is rough: in our test on one face of a metal, it went from 0.8 to 1.9 N/m with the mesh and the thickness.", "The slab is bare and stoichiometric. A learned potential (PET-OMat) chose its cut and starting positions, from which r²SCAN relaxed it. A reconstruction may have been missed, and no other thickness was tried.", "The values leave out spin–orbit coupling."], "values": {"surface_energy_J_per_m2": 1.15, "work_function_eV": 4.2, "tensile_surface_stress_averaged_over_directions_N_per_m": 0.6, "outer_atoms_move_out_from_slab_middle_A": {"Ga": -0.08}}, "structure": {"cell": {"a": 4.259, "b": 10.263, "c": 6.984}, "sites": [["Ca", "4c", 0, 0.0712, 0.25], ["Pt", "4c", 0, 0.7889, 0.25], ["Ga", "8f", 0, 0.3547, 0.0553]], "relaxed_in": "r²SCAN", "starting_structure": "a calculated one from the Materials Cloud three-dimensional crystals database, as copied in the data set Massive Atomic Diversity", "slab": {"atoms": 16, "thickness_A": 14.0, "surface_cell": {"a": 4.26, "b": 5.56, "gamma": 67.5}}}, "ground_state": {"method": "r²SCAN", "program": "dft", "energy_above_hull_meV_per_atom": 0, "magnetic_order": "none"}, "notes_on_the_results": {"notes": ["The cut breaks 18.3 Ca–Ga (3.11 Å), 13.7 Ga–Ga (3.08 to 3.12 Å) and 9.2 Pt–Ga (2.59 Å) bonds per nm², for the two new faces together."]}, "run_times": {"this_property": ["The learned potential PET-OMat, first guess at the structure, which DFT may not use (8 atoms): 10 s on 4 vCPUs (AMD EPYC).", "The learned potential PET-OMat, screening and relaxations of candidate slabs, 3 runs (at most 112 atoms): from 34 s (1 face) to 3.9 min (13 faces) on 16 vCPUs (AMD EPYC), summing to 5.4 min.", "r²SCAN relaxation in a fixed cell, 3 runs (cell with vacuum, 5 steps): from 40 s (16 atoms, 81 k-points) to 58 s (24 atoms, 54 k-points) on 16 vCPUs (Intel Xeon), summing to 2.6 min.", "r²SCAN single point, 6 runs: from 16 s (8 atoms, 1,352 k-points) to 93 s (24 atoms, 91 k-points, cell with vacuum) on 16 vCPUs (Intel Xeon), summing to 5.0 min.", "Together these used 3.5 vCPU-hours.", "These runs were for 3 cuts of its faces together."]}}